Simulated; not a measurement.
{"formula": "Ba3Ir4In4", "space_group": "I-43m", "property": "optical response and colour of a metal", "method": {"name": "r²SCAN", "program": "dft", "known_error": "In our tests on 21 metals, its reflectance near 633 nm missed the measured one by 4 percentage points in the median, but by 19 to 28 in copper, TiN and AuAl₂, and in an earlier test by 38 in VN."}, "notes": ["The spectrum is that of independent particles, without local fields or spin–orbit coupling. The free electrons' damping isn't calculated, but taken as 0.1 eV. The transitions between bands are smeared by 0.1 eV, and their lifetimes, which would smooth peaks and dips, are left out.", "A reflectance is a flat surface's at normal incidence, and the colour is that of its mirror reflection in daylight. They and ε are means over polarisations. The film is free-standing and has that mean ε, and the sunlight is AM1.5G. The sphere is far smaller than the wavelength, and a value for a range is a mean over photon energy. The dip is the lowest clear local minimum from 390 to 750 nm, and its place is only rough.", "The lowest plasmon is taken as the first energy at which ε₁ rises through zero with an ε₂ under 2, or under 5 if that zero is sharp. The strongest peak of energy loss can lie far higher. Over 8 eV ε₁ often grazes zero, so the plasmon can be many eV wide, and another zero could have counted. Its energy hasn't been tested against measurement."], "values": {"unscreened_plasma_energy_of_free_electrons_eV": 2.68, "lowest_plasmon_eV": 10.88, "interband_onset_eV": null, "reflectance_percent": {"450 nm": 41, "550 nm": 39, "633 nm": 49, "650 nm": 49}, "permittivity_at_633_nm": {"ε1": -0.07, "ε2": 15}, "dip_in_reflectance": {"wavelength_nm": 530, "reflectance_percent": 36}, "interband_ε2": {"0.5 eV": 45, "0.75 eV": 37, "1 eV": 13, "1.25 eV": 17, "1.5 eV": 18, "2 eV": 14, "3 eV": 9.9, "5 eV": 5.5}, "plasmonic_quality_−ε1/ε2_at_633_nm": 0.01, "colour_CIELAB": {"L*": 71, "a*": 9, "b*": 2, "C*": 9}, "sunlight_absorbed_by_an_opaque_piece_percent": 50, "daylight_through_a_10_nm_film_percent": 39, "absorption_of_a_small_sphere_in_water_um2_per_um3": {"400 to 700 nm": 19, "700 to 1350 nm": 7.7}, "mean_interband_ε2_from_800_to_2500_nm": 24}, "structure": {"cell": {"a": 8.29}, "sites": [["Ba", "6b", 0, 0.5, 0.5], ["Ir", "8c", 0.1156, 0.1156, 0.1156], ["In", "8c", 0.2998, 0.2998, 0.2998]], "relaxed_in": "r²SCAN", "starting_structure": "a calculated one, made by putting other elements into a structure from the Materials Project or the Crystallography Open Database and relaxing it with the learned potential PET-OMat"}, "ground_state": {"method": "r²SCAN", "program": "dft", "energy_above_hull_meV_per_atom": 39, "magnetic_order": "none"}, "notes_on_the_results": {"notes": ["The mean ε₁ first rises through zero at 1.07 eV, but with an ε₂ of 14 that is too damped to count as a plasmon. The lowest zero that is sharp, or has little loss, is the plasmon at 10.88 eV.", "Up to 8 eV, the mean ε₂ of the transitions between bands has local peaks of 18 at 1.5 eV and 12 at 3.6 eV. It is already over 1 at 0.3 eV, the lowest energy that is looked at, so no onset is given. A clear window, in which it stays under 1 just above the plasmon, is looked for only where the plasmon lies under 5 eV.", "Between 0.5 and 5 eV, a small sphere of it in water absorbs with its most prominent peak at 2.22 eV, where its cross-section for each volume is 23 μm² per μm³ and ε is −0.30 + 9.3i. By 5 eV that cross-section has risen further, to 73. The sphere's plasmon needs ε₁ near −3.5 and a small ε₂."]}, "run_times": {"this_property": ["r²SCAN single point with independent-particle optics (11 atoms, 6×6×6 k-mesh, 192 bands, k·p interpolation between the k-points): 81 s on 4 vCPUs (AMD EPYC)."]}}